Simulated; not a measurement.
{"formula": "CaZrO3", "space_group": "R3c", "property": "spontaneous polarisation and its reversal", "method": {"name": "r²SCAN, by the Berry phase along a path from a relaxed non-polar structure, at 0 K", "program": "The DFT code, with our own scripts for that structure, the path, the branch and the barrier", "known_error": "In our tests on 22 ferroelectric phases, the polarisation at 0 K was typically 28% from the one measured at finite temperature and usually too high, by half or more in all five with barriers under 5 meV per atom. At worst it was 6.6 times the measured one in SrBi₂Ta₂O₉ and 3.5 times in Sn₂P₂S₆, or 1.9 and 2.3 times other published values, which we took up only after seeing those misses. No measurement tests the barrier or the field."}, "notes": ["The polarisation is the change from the reference, a non-polar structure halfway to the reversed crystal, on the one branch that the Berry phase follows over 6 points of a path from there to the crystal, which are interpolated and not relaxed. It is the charge that this route carries, and one that moves other atoms, or turns whole molecules, can give another size or the opposite sign.", "The reference was relaxed with its symmetry held, and is given with its own axes, origin and order of sites.", "The shifts of the crystal's sites run from the reference to the crystal, and are measured from the mean of the O atoms.", "The reference is the top of the path. Another route could be easier.", "The ideal field comes from the path's steepest slope of the energy against the polarisation, with the whole crystal turning over at once. Real crystals switch at far lower fields, by moving the walls between domains, if they don't break down first.", "The remaining notes are on the crystal's structure and ground state.", "The gap in r²SCAN is typically 20 to 30% too narrow, by our tests."], "caution": "Some of these results are doubtful; see the notes after them.", "values": {"spontaneous_polarisation_μC_per_cm2": 51.5, "switching_barrier_upper_bound_meV_per_atom": 23.3, "polar_well_depth_upper_bound_meV_per_atom": 23.3, "ideal_switching_field_upper_bound_MV_per_cm": 8.5, "its_components_along_the_axes_μC_per_cm2": {"c": 51.5}, "quanta_between_branches_μC_per_cm2": {"c": 174}, "shifts_along_the_polarisation_Å": {"Ca": 0.56, "Zr": 0.21, "O": 0.0}, "reference_band_gap_eV": 4.47, "reference_energy_above_the_crystal_meV_per_atom": 23.3, "reference_structure": {"space_group": "R-3c", "cell": {"a": 5.707, "c": 13.996}, "sites": [["Ca", "6a", 0, 0, 0.25], ["Zr", "6b", 0, 0, 0], ["O", "18e", 0.403, 0, 0.25]]}}, "structure": {"cell": {"a": 5.653, "c": 14.361}, "sites": [["Ca", "6a", 0, 0, 0], ["Zr", "6a", 0, 0, 0.2253], ["O", "18b", 0.075, 0.3481, 0.2942]], "relaxed_in": "r²SCAN", "starting_structure": "a calculated one from the Open Quantum Materials Database"}, "ground_state": {"method": "r²SCAN", "program": "dft", "energy_above_hull_meV_per_atom": 12, "magnetic_order": "none"}, "notes_on_the_results": {"notes": ["The path has a gap at every point that was calculated.", "The search went on to far references, which take a large shear, or a shift of over 1.2 Å for some atom or 0.56 Å as a root mean square. Their paths' values are printed only for comparison, since a real crystal may well not switch by so long a route.", "A far one, in space group Imma, lies 178 meV per atom above the crystal. Its unrelaxed path's barrier is 541 meV per atom, and it carries 51.5 μC/cm².", "A far one, in space group Imma, lies 528 meV per atom above the crystal. Its unrelaxed path's barrier is 731 meV per atom, and it carries 122 μC/cm².", "The remaining notes are on the crystal's structure and ground state.", "The crystal lies 12 meV per atom above another structure of this formula, a measured one (COD 1532747) in space group Pnma."]}, "run_times": {"this_property": ["r²SCAN relaxation, 5 runs (10 atoms): from 8 s (4×4×4 k-mesh, 6 steps) to 29 s (4×4×4 k-mesh, 13 steps) on 4 vCPUs (AMD EPYC), summing to 93 s.", "r²SCAN relaxation (10 atoms, 300 k-points, 2 steps): 7 s on 16 vCPUs (AMD EPYC).", "r²SCAN single point, 2 runs (10 atoms): 11 s (7×7×7 k-mesh) and 14 s (245 k-points) on 4 vCPUs (AMD EPYC).", "r²SCAN single point with band energies, 6 runs (10 atoms): from 7 s (72 k-points, bands at 4 k-points) to 23 s (72 k-points, bands at 115 k-points) on 4 vCPUs (AMD EPYC), summing to 76 s.", "r²SCAN single point with Berry-phase polarisation, 26 runs (10 atoms): from 12 s (5×5×5 k-mesh) to 51 s (6×6×6 k-mesh) on 4 vCPUs (AMD EPYC), summing to 12 min.", "The learned potential PET-OMat, screening of polarisation-switching paths (10 atoms, 2 paths): 15 s on 4 vCPUs (Intel Xeon).", "Together these used 62 vCPU-minutes."]}}